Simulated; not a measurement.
{"formula": "TiS3", "space_group": "P2_1/m", "property": "relaxed structure and ground state", "method": {"name": "PBE+D3", "program": "dft", "in_general": "The crystal is relaxed with density functional theory in a plane-wave PAW code, using PBE+D3, with spin. That is PBE, a GGA functional, with the D3(BJ) correction for dispersion forces. DFT starts from a learned potential's guess (PET-MAD or PET-OMat) where that lies near the starting structure, and from the starting structure too where the guess goes far. A few collinear magnetic orders are tried wherever a moment survives, and the relaxation keeps the starting symmetry unless such an order lowers it. All this is at 0 K, for perfectly ordered crystals, without zero-point energy, spin–orbit coupling or a Hubbard U."}, "values": {"volume_Å3_per_atom": 17.81, "density_g_per_cm3": 3.36, "formation_energy_eV_per_atom": -1.055, "band_gap_eV": 0.23, "least_direct_gap_eV": 0.3, "magnetic_order": "none"}, "structure": {"cell": {"a": 4.904, "b": 3.372, "c": 8.683, "beta": 97.2}, "sites": [["Ti", "2e", 0.2158, 0.25, 0.3449], ["S", "2e", 0.0351, 0.25, 0.8251], ["S", "2e", 0.618, 0.25, 0.831], ["S", "2e", 0.7379, 0.25, 0.4483]], "relaxed_in": "PBE+D3", "starting_structure": "a measured one from the Crystallography Open Database", "before_relaxation": {"space_group": "P2_1/m", "cell": {"a": 4.948, "b": 3.379, "c": 8.748, "beta": 97.62}, "sites": [["Ti", "2e", 0.2128, 0.25, 0.349], ["S", "2e", 0.0386, 0.25, 0.8236], ["S", "2e", 0.6117, 0.25, 0.827], ["S", "2e", 0.7399, 0.25, 0.4486]]}}, "measured": ["Measured at 293 K: a = 4.948 Å, b = 3.379 Å, c = 8.748 Å and β = 97.62° (Lipatov et al., Nanoscale, 2015; COD 1520546). The relaxed volume is 1.7% smaller. In the measured cell, the relaxed fractional coordinates put every atom within 0.05 Å of its measured place."], "notes_on_the_results": {"notes": ["Relaxed TiS₃: space group P2_1/m, 8 atoms in the primitive cell, 17.81 Å³ per atom, 3.36 g/cm³", "Neighbours: Ti has 8 S at 2.45 to 2.61 Å. S1 has 1 S at 2.05 Å and 2 Ti at 2.47 Å. S2 has 1 S at 2.05 Å and 2 Ti at 2.48 Å. S3 has 4 Ti (2 at 2.45, 1 at 2.60 and 1 at 2.61 Å). The shortest Ti–Ti distance is 3.37 Å.", "The strongest bonds, judged by their lengths, form layers, and the shortest contact between those is S–S at 3.53 Å.", "Formation energy: −1.055 eV per atom, from ω-Ti (space group P6/mmm; PBE+D3 puts this form 15 meV per atom lower than hcp Ti) and orthorhombic S₈ (space group Fddd).", "Magnetism: no moments. No lower state came from starting with parallel or opposed spins.", "Band gap (PBE+D3): 0.23 eV, indirect, from a point near k = (0.13, 0, 0.01) to the zone-boundary point k = (0, 0, 0.5). The least direct gap is 0.30 eV, at the zone-boundary point k = (0, 0, 0.5). Here k is in the reciprocal axes of the conventional cell."]}, "run_times": {"this_calculation": ["PBE+D3 single point, 5 runs (8 atoms): from 3 s (80 k-points, light settings) to 5 s (80 k-points, spin-polarised, light settings) on 4 vCPUs (AMD EPYC), summing to 22 s.", "PBE+D3 relaxation (8 atoms, 126 k-points, 8 steps): 9 s on 4 vCPUs (AMD EPYC).", "PBE+D3 relaxation (8 atoms, 288 k-points, 5 steps): 16 s on 16 vCPUs (Intel Xeon).", "PBE+D3 single point with band energies, 4 runs (8 atoms, 168 k-points): from 4 s (bands at 20 k-points) to 7 s (bands at 255 k-points) on 4 vCPUs (AMD EPYC), summing to 20 s.", "s-dftd3, D3 dispersion energies at several volumes (8 atoms): 1 s on 4 vCPUs (AMD EPYC).", "Together these used 7.7 vCPU-minutes."]}}